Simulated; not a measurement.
{"formula": "KGdNiO3", "space_group": "Cmcm", "property": "Bader charges", "method": {"name": "r²SCAN+U (U = 2.4 eV on Ni), with Bader's analysis of the density", "program": "our DFT code", "known_error": "In our tests on over 100 crystals, our DFT code's and VASP's mean charges of an element differed by 0.01 e in the median, and by about 0.3 e at most, in perchlorates, where our DFT code's match a calculation with all the electrons."}, "notes": ["A Bader charge is not an oxidation state: in a salt it's usually smaller, and in an alloy it also counts how the atoms share the space.", "Our own script averages the atoms' charges, and gives any maximum of the density on a bond between two like atoms of a non-metal or metalloid to those atoms.", "The remaining notes are on the crystal's structure and ground state.", "In our tests on oxides, the gap in r²SCAN with a U missed measured ones by 0.5 eV on average, and was about as often too wide as too narrow.", "r²SCAN+U can choose the wrong magnetic order, or give one to a crystal that really has none."], "caution": "The crystal's structure or ground state is in some doubt; see the notes after the results.", "values": {"mean_charges_e": {"K": 0.85, "Gd": 2.08, "Ni": 1.11, "O": -1.35}, "mean_basin_volumes_Å3": {"K": 21.0, "Gd": 14.8, "Ni": 11.3, "O": 17.4}}, "structure": {"cell": {"a": 3.515, "b": 12.112, "c": 9.333}, "sites": [["K", "4c", 0, 0.281, 0.25], ["Gd", "4a", 0, 0, 0], ["Ni", "4c", 0, 0.5551, 0.25], ["O", "4c", 0, 0.9649, 0.25], ["O", "8f", 0, 0.3865, 0.5603]], "relaxed_in": "r²SCAN+U (U = 2.4 eV on Ni)", "starting_structure": "a calculated one from the Open Quantum Materials Database"}, "ground_state": {"method": "r²SCAN+U", "program": "our DFT code", "energy_above_hull_meV_per_atom": 192, "magnetic_order": "antiferromagnetic"}, "notes_on_the_results": {"notes": ["The remaining notes are on the crystal's structure and ground state.", "In rougher runs, whose k-points may differ, another magnetic order lies only 0.3 meV per Gd or Ni atom above the one that is given, and has a gap in r²SCAN+U that is about 0.6 eV narrower."]}, "run_times": {"this_property": ["Our DFT code, r²SCAN+U single point with Bader charges (24 atoms, 96 k-points, spin-polarised): 34 s on 16 vCPUs (AMD EPYC)."]}}